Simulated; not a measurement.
{"formula": "Ba2Pt2Al", "space_group": "R-3m", "property": "optical response and colour of a metal", "method": {"name": "r²SCAN+rVV10", "program": "dft", "known_error": "In our tests on 21 metals, its reflectance near 633 nm missed the measured one by 4 percentage points in the median, but by 19 to 28 in copper, TiN and AuAl₂, and in an earlier test by 38 in VN."}, "notes": ["The spectrum is that of independent particles, without local fields or spin–orbit coupling. The free electrons' damping isn't calculated, but taken as 0.1 eV. The transitions between bands are smeared by 0.1 eV, and their lifetimes, which would smooth peaks and dips, are left out.", "A reflectance is a flat surface's at normal incidence, and the colour is that of its mirror reflection in daylight. They and ε are means over polarisations. The film is free-standing and has that mean ε, and the sunlight is AM1.5G. The sphere is far smaller than the wavelength, and a value for a range is a mean over photon energy. The dip is the lowest clear local minimum from 390 to 750 nm, and its place is only rough.", "These are the figures of the magnetic order that is given, and can change much with that order. The plasma energy and colour can be far off if the moments are false. Local fields would change ε most for light polarised perpendicular to its layers.", "The lowest plasmon is taken as the first energy at which ε₁ rises through zero with an ε₂ under 2, or under 5 if that zero is sharp. The strongest peak of energy loss can lie far higher."], "caution": "The crystal's structure or ground state is in some doubt; see the notes after the results.", "structure": {"cell": {"a": 4.348, "c": 29.051}, "sites": [["Ba", "6c", 0, 0, 0.4258], ["Pt", "6c", 0, 0, 0.311], ["Al", "3a", 0, 0, 0]], "relaxed_in": "r²SCAN+rVV10", "starting_structure": "a calculated one from the Alexandria database"}, "values": {"unscreened_plasma_energy_of_free_electrons_eV": 3.43, "least_unscreened_plasma_energy_over_polarisations_eV": 1.83, "polarisation_of_plasmon_and_onset": "across c", "lowest_plasmon_eV": 7.27, "interband_onset_eV": null, "reflectance_percent": {"450 nm": 44, "550 nm": 41, "633 nm": 45, "650 nm": 47}, "permittivity_at_633_nm": {"ε1": -1.3, "ε2": 9.5}, "dip_in_reflectance": {"wavelength_nm": 550, "reflectance_percent": 41}, "interband_ε2": {"0.5 eV": 39, "0.75 eV": 31, "1 eV": 23, "1.25 eV": 20, "1.5 eV": 15, "2 eV": 9.3, "3 eV": 8.8, "5 eV": 4.3}, "plasmonic_quality_−ε1/ε2_at_633_nm": 0.14, "colour_CIELAB": {"L*": 72, "a*": 1, "b*": -2, "C*": 2}, "sunlight_absorbed_by_an_opaque_piece_percent": 47, "daylight_through_a_10_nm_film_percent": 42, "width_of_hyperbolic_range_eV": 0.0, "absorption_of_a_small_sphere_in_water_um2_per_um3": {"400 to 700 nm": 24, "700 to 1350 nm": 7.1}, "mean_interband_ε2_from_800_to_2500_nm": 25}, "ground_state": {"method": "r²SCAN+rVV10", "program": "dft", "energy_above_hull_meV_per_atom": 61, "magnetic_order": "ferromagnetic", "kind_of_order_is_decided_in_this_method": false}, "notes_on_the_results": {"notes": ["The free electrons' plasma energy is 3.43 eV (4.0 across c and 1.8 along c). The plasmon is given for light polarised across c, where the crystal conducts best. That polarisation's ε₁ first rises through zero at 4.78 eV, but with an ε₂ of 2.9 that is too damped to count as a plasmon. With such a loss a zero counts only if its width is under a fifth of its energy, and this one's width is 1.20 eV. The lowest zero that is sharp, or has little loss, is the plasmon at 7.27 eV. By axis, the lowest plasmons are: 7.27 eV (a zero at 4.78 eV is too damped) across c and none under 8 eV (a zero at 0.45 eV is too damped) along c.", "Up to 8 eV, the mean ε₂ of the transitions between bands has a local peak of 4.5 at 4.9 eV. For light polarised across c, the ε₂ of the transitions between bands is already over 1 at 0.3 eV, the lowest energy that is looked at, so no onset is given. A clear window, in which it stays under 1 just above the plasmon, is looked for only where the plasmon lies under 5 eV.", "At 633 nm, by axis, ε is −3.5 + 10i across c and 2.9 + 8.6i along c. Depending on the polarisation, it reflects 51% across c and 35% along c, a contrast of 16 points.", "Between 0.5 and 5 eV, a small sphere of it in water absorbs with its most prominent peak at 4.01 eV, where its cross-section for each volume is 98 μm² per μm³ and ε is −2.5 + 3.4i for the polarisation that absorbs most. The sphere's plasmon needs ε₁ near −3.5 and a small ε₂.", "From 0.46 eV to 3.69 eV, ε₁ is negative for one polarisation and positive for another, and that is the widest of several such stretches. But to count as hyperbolic it has to be larger in size than ε₂ in both, and no such range is 0.05 eV wide. Within that stretch it comes nearest at 0.80 eV, where ε is −25 + 39i across c and 9.9 + 12i along c.", "The remaining notes are on the crystal's structure and ground state.", "Another structure of this formula, one built by analogy with a form of Ca₂Pt₂Al, in space group C2/c, lies 29 meV per atom below the crystal.", "The magnetic order is undecided, since no order with opposed spins was tried. DFT often gives a metal weak moments that the real one lacks, so this one's may not be real."]}, "run_times": {"this_property": ["r²SCAN+rVV10 single point with independent-particle optics (5 atoms, 722 k-points, 361-point k-mesh for the optics, 94 bands, k·p interpolation between the k-points, spin-polarised): 40 s on 16 vCPUs (AMD EPYC)."]}}